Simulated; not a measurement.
{"formula": "Nb9VO25", "space_group": "I-4", "property": "Seebeck coefficient against doping and temperature", "of": {"carriers": "holes"}, "method": {"name": "Boltzmann equation at a constant relaxation time, on HSE06's bands with spin–orbit coupling, as our own script fitted them to its levels and r²SCAN's", "program": "The DFT code and BoltzTraP2 26.3.1", "known_error": "In our only tests with gaps over 1 eV in r²SCAN, on three oxides and TiCoSb, whose gaps reach 2.2 eV, it fell short of all 14 measured coefficients, typically by a third. Our checks add no k-points between the lines that a note describes, so a value can occasionally be off by several times what they show, above all where many bands cross near an edge, as in a supercell."}, "notes": ["Each mass is that of one parabolic band with as many holes and the same conductivity or Seebeck coefficient.", "The values without an axis are for grains of all orientations side by side.", "While one sign of carrier conducts, the coefficient depends on how the relaxation time changes with energy, and not on its length. The second set of values has scattering in proportion to the density of states, which in doped crystals missed measurements by more, nearly always falling short, and sometimes had the wrong sign.", "Doping only moves the Fermi level in the static crystal's bands, which is crude at 10²¹ per cm³. Phonon drag and polarons are left out, and whether the crystal can be so doped or so heated isn't calculated.", "The remaining notes are on the crystal's structure and ground state.", "In our tests on thirteen oxides of pentavalent V, the gap in r²SCAN was from 13% narrower than the measured one to 30% wider, and more often wider."], "caution": "Some of these results are doubtful; see the notes after them.", "structure": {"cell": {"a": 15.79, "c": 3.818}, "sites": [["Nb", "2a", 0, 0, 0], ["Nb", "8g", 0.106, 0.2183, 0.0002], ["Nb", "8g", 0.1161, 0.6752, 0.992], ["V", "2c", 0, 0.5, 0.25], ["O", "2b", 0, 0, 0.5], ["O", "8g", 0.012, 0.7204, 0.9924], ["O", "8g", 0.0515, 0.116, 0.0013], ["O", "8g", 0.055, 0.4271, 0.4894], ["O", "8g", 0.112, 0.2513, 0.4979], ["O", "8g", 0.1473, 0.6584, 0.5012], ["O", "8g", 0.1764, 0.783, 0.0076]], "relaxed_in": "r²SCAN", "starting_structure": "a calculated one from the Materials Project"}, "values": {"net_doping_per_cm3": [1e+18, 1e+19, 1e+20, 1e+21], "seebeck_coefficient_microvolt_per_K": {"300 K": [677, 478, 281, 97], "600 K": [747, 549, 351, 160], "900 K": [794, 596, 398, 205]}, "seebeck_coefficient_with_scattering_by_density_of_states_microvolt_per_K": {"300 K": [652, 454, 257, 79], "600 K": [726, 528, 330, 141], "900 K": [772, 574, 376, 183]}, "seebeck_coefficient_by_axis_microvolt_per_K": {"a": {"300 K": [649, 451, 254, 77], "600 K": [729, 531, 334, 149], "900 K": [783, 584, 387, 198]}, "c": {"300 K": [694, 496, 298, 106], "600 K": [756, 558, 359, 165], "900 K": [799, 600, 402, 208]}}, "conductivity_over_relaxation_time_1e18_per_ohm_m_s": {"300 K": [0.0053, 0.053, 0.52, 4.3], "600 K": [0.0039, 0.039, 0.39, 3.4], "900 K": [0.0032, 0.032, 0.32, 2.9]}, "conductivity_over_relaxation_time_by_axis_1e18_per_ohm_m_s": {"a": {"300 K": [0.0031, 0.031, 0.29, 1.9], "600 K": [0.0019, 0.019, 0.18, 1.5], "900 K": [0.0014, 0.014, 0.14, 1.2]}, "c": {"300 K": [0.0098, 0.098, 0.98, 8.9], "600 K": [0.008, 0.08, 0.8, 7.2], "900 K": [0.0067, 0.067, 0.67, 6.2]}}, "fermi_level_below_the_valence_band_top_eV": {"300 K": [-0.15, -0.09, -0.03, 0.06], "600 K": [-0.35, -0.23, -0.11, 0.03], "900 K": [-0.57, -0.39, -0.21, -0.01]}, "conductivity_mass_in_electron_masses": {"300 K": [5.3, 5.3, 5.4, 6.6], "600 K": [7.2, 7.2, 7.3, 8.3], "900 K": [8.9, 8.9, 8.9, 9.8]}, "seebeck_mass_in_electron_masses": {"300 K": [4.1, 4.1, 4.1, 3.5], "600 K": [3.6, 3.6, 3.6, 3.4], "900 K": [3.4, 3.4, 3.4, 3.3]}, "highest_power_factor_over_relaxation_time_1e10_W_per_m_K2_s": {"300 K": 5.4, "600 K": 8.8, "900 K": 12}, "doping_at_that_power_factor_per_cm3": {"300 K": 4e+20, "600 K": 8e+20, "900 K": 1e+21}, "seebeck_coefficient_at_that_power_factor_microvolt_per_K": {"300 K": 176, "600 K": 178, "900 K": 205}, "gap_of_these_bands_eV": 3.51}, "ground_state": {"method": "r²SCAN", "program": "dft", "energy_above_hull_meV_per_atom": 0, "magnetic_order": "none"}, "notes_on_the_results": {"notes": ["The holes are so heavy that they may hop rather than move in bands, which the calculation assumes.", "The bands are r²SCAN's, corrected by a fit to HSE06's own levels at 36 k-points. Near the edges the fit misses a point that is left out of it by about 5 meV, on average.", "The bands have a gap of 3.51 eV.", "Within 0.3 eV of their top, the valence bands have maxima at the zone-boundary point k = (0.5, 0.5, 0.5) (2 valleys), at the zone-boundary point k = (0.5, 0, 0.5) (one valley, 0.07 eV lower), at a point near k = (0, 0, 0.44) (2 valleys, 0.17 eV lower) and at the zone-boundary point k = (0.5, 0.5, 0.5) (one valley, 0.28 eV lower). Here k is in the reciprocal axes of the conventional cell. Valleys with a barrier of under 15 meV between them count as one. Where two bands cross, the interpolation can make the crossing look like a valley.", "The sums count the calculated bands' states within 1.2 eV of the band edges, with BoltzTraP2's limit on the Fermi function's argument (fd._FD_XMAX) set to 60. For the second set, our script finds the mean squared velocity at each energy in bins of 0.005 meV, on up to eight randomly shifted k-meshes.", "BoltzTraP2 interpolated the bands from 269 k-points that symmetry leaves distinct, and misses further points near the edges by about 2 meV. The crystal's lattice planes lie up to 11.2 Å apart, so each k-point near a band edge was put on a line of 16 across the zone, at right angles to those planes. As a check, the sums were repeated with lines of half as many, with other random shifts. That changes the given tables of Seebeck coefficients and conductivities by 2% or less, with a coefficient's size taken as at least 86 μV/K and at most 500.", "The highest power factor is sought among the dopings of 10¹⁷ to 10²¹ per cm³ that give the coefficient the carriers' own sign, and leave the Fermi level within 0.5 eV of the gap. At 900 K it is still rising at one of those limits."]}, "run_times": {"this_property": ["r²SCAN+SOC single point with band energies, 5 runs (35 atoms, 24 k-points): from 26 s (bands at 8 k-points) to 96 s (bands at 54 k-points) on 16 vCPUs (AMD EPYC), summing to 4.1 min.", "Gaussian-process model of a hybrid's correction to the bands, 3 runs: 1 to 2 s each on 4 vCPUs (Intel Xeon), summing to 4 s.", "HSE06+SOC single point with band energies, 5 runs (35 atoms, 24 k-points, light settings): from 9.2 min (bands at 6 k-points) to 12 min (bands at 5 k-points) on 16 vCPUs, summing to 52 min.", "r²SCAN+SOC single point with band energies, 5 runs (35 atoms, 24 k-points): from 2.1 min (bands at 46 k-points) to 4.5 min (bands at 47 k-points) on 16 vCPUs (Intel Xeon), summing to 19 min.", "BoltzTraP2, band interpolation and Boltzmann transport, 2 runs (35 atoms, 52 bands): 34 s (121 irreducible k-points) and 46 s (269 irreducible k-points) on 4 vCPUs (AMD EPYC).", "BoltzTraP2, band interpolation and search for valleys (35 atoms, 52 bands, 41 irreducible k-points): 5 s on 4 vCPUs (AMD EPYC).", "Together these used 20 vCPU-hours."]}}